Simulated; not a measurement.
{"material": "amorphous Si₆₇H₃₃ at 2.182 g/cm³", "family": "covalent amorphous films", "design": {"base": "Si", "second": "H", "second_percent": 33, "third": null, "third_percent": 0, "fourth": null, "fourth_percent": 0, "packing": 101}, "nominal_atomic_percent": {"H": 33.0, "Si": 67.0}, "method": "One cell of this glass, which learned potentials quenched from the melt and DFT then relaxed. One cell's values scatter about the glass's. Springs hindered gas molecules from forming while it was hot, and where there is Si they also hinder any O from bonding to C or H. The density is an input. So fast a quench leaves far more dangling bonds than a real film has, and the composition may really crystallise or unmix. VASP then calculated the cells in r²SCAN+rVV10 at one k-point, without spin. A cell counts as relaxed if no force is over 0.15 eV/Å. A learned potential proposes how the ions follow a strain or a field, and directions in which it slides are pinned. That can leave one cell's modulus a fifth too high. The moduli are Voigt's averages, an upper bound. Neighbours are counted within 0.4 Å of the sum of their covalent radii but not across four-membered rings, and their means are over the atoms other than hydrogen. The mean bond length averages each kind of bond's median, and leaves out bonds to hydrogen. The formation energy is from the elements' crystals and molecules, whose runs had their own cutoff and k-meshes, with no correction. The electrons' responses are plain r²SCAN's. The spectrum is of independent electrons on a finer mesh, with the empty bands raised by HSE06's shift. The index is at 633 nm, from ε∞ in a finite field, with that spectrum's dispersion. A defect's absorption can pull a cell's index below √ε∞.", "check_against_measurements": {"summary": "Against measurements on deposited films, at their measured densities, this method's mean error, and its root-mean-square error in a change, were: Young's modulus 15% high and 31% (9 cases, and 4 with no value); index 31% high and 76% (10 cases, and 7 with no value); dielectric constant κ 4% low and 23% (13 cases, and 1 with no value). Over amorphous materials of all sorts, they were 1% high and 2% for 50 bond lengths, and 1% high and 13% for 53 coordination numbers. The index did no better than predicting no change. No formation energy or thermal conductivity was compared.", "properties": {"Young's modulus": {"bar": "missed, with an error in a change of 31%, against a bar of 22% and 143% for predicting no change", "least_change_taken_as_resolved": "37%"}, "dielectric constant κ": {"bar": "missed, with an error in a change of 23%, against a bar of 15% and 40% for predicting no change", "least_change_taken_as_resolved": "27%"}, "mean bond length": {"bar": "missed, with an error in a change of 2.7% among films, against a bar of 2% and 22% for predicting no change", "least_change_taken_as_resolved": "4%"}, "mean coordination number": {"bar": "missed, with an error in a change of 13% (15% among films), against a bar of 10% and 69% for predicting no change", "least_change_taken_as_resolved": "17%"}}, "failed": {"refractive index": "an error in a change of 76%, against a bar of 3.5% and 18% for predicting no change"}}, "atoms_in_the_cell": {"H": 44, "Si": 88}, "density_g_per_cm3": 2.182, "youngs_modulus_gpa": 85.415, "mean_coordination": 4.011, "mean_bond_length_angstrom": 2.319, "formation_energy_ev_per_atom": 0.231, "pressure_gpa": 5.425, "bulk_modulus_gpa": 68.699, "shear_modulus_gpa": 33.035, "hse06_gap_between_levels_at_gamma_ev": 0.323, "failures": ["It gave no response to a field. Its gap in r²SCAN is under 0.25 eV, which is too narrow for a finite field."], "structure_from_the_learned_potential": {"cubic_cell_side_angstrom": 12.417, "positions_angstrom": {"H": [[8.518, 1.043, 8.429], [5.37, 1.353, 4.124], [2.675, 9.285, 3.376], [2.039, 5.8, 11.186], [9.679, 0.876, 6.788], [8.388, 11.216, 7.79], [3.231, 4.597, 0.069], [4.837, 3.159, 8.432], [2.338, 3.244, 11.328], [3.717, 7.594, 3.792], [2.039, 10.251, 5.276], [10.893, 5.313, 2.131], [6.827, 0.657, 6.823], [10.509, 10.483, 5.384], [0.152, 1.732, 7.516], [11.663, 11.666, 4.456], [5.707, 7.501, 1.697], [3.113, 2.076, 0.119], [10.961, 1.651, 3.942], [4.179, 5.467, 8.117], [4.503, 1.121, 6.265], [6.698, 10.98, 6.488], [2.274, 10.839, 1.645], [8.229, 2.099, 10.584], [3.563, 1.611, 9.904], [1.979, 2.697, 6.341], [11.076, 9.842, 1.676], [7.126, 6.175, 10.789], [4.296, 2.846, 11.196], [4.428, 3.575, 6.793], [2.03, 5.158, 9.036], [6.938, 1.939, 5.248], [0.412, 10.778, 2.838], [8.857, 12.298, 5.061], [1.313, 5.116, 6.905], [0.325, 5.706, 11.973], [10.658, 0.349, 8.406], [6.254, 7.358, 11.817], [2.409, 7.822, 2.296], [5.318, 5.418, 10.203], [5.729, 5.562, 12.339], [6.894, 6.593, 2.764], [12.383, 0.841, 2.61], [6.41, 1.414, 2.122]], "Si": [[1.088, 9.241, 5.819], [3.454, 10.427, 11.184], [6.304, 0.347, 3.163], [5.136, 4.2, 2.466], [7.691, 8.401, 8.983], [1.283, 3.366, 2.236], [5.558, 10.567, 5.628], [5.459, 8.247, 8.617], [8.157, 6.281, 9.732], [11.159, 9.639, 10.868], [10.564, 4.43, 3.301], [12.077, 3.108, 0.558], [1.312, 8.715, 0.45], [11.725, 2.03, 5.168], [5.652, 8.247, 0.423], [6.262, 4.281, 0.438], [3.465, 8.384, 12.139], [6.464, 11.755, 9.752], [2.525, 0.949, 9.081], [2.65, 6.946, 10.498], [0.107, 6.764, 0.574], [10.195, 5.97, 10.815], [6.22, 9.437, 3.664], [10.753, 9.397, 8.528], [4.271, 2.555, 3.81], [5.101, 10.98, 2.361], [1.809, 6.473, 2.166], [12.25, 10.652, 7.226], [8.078, 2.855, 5.002], [8.717, 9.794, 7.527], [8.392, 4.474, 1.185], [3.069, 4.719, 1.537], [0.981, 10.374, 11.202], [6.289, 0.535, 11.717], [5.667, 5.368, 4.443], [1.437, 2.454, 7.706], [8.197, 12.108, 0.353], [4.563, 11.782, 0.272], [4.72, 10.37, 9.292], [5.773, 2.744, 11.212], [4.485, 6.267, 9.329], [2.46, 1.505, 2.928], [3.199, 11.453, 8.017], [2.853, 0.787, 0.798], [0.851, 12.314, 12.415], [10.801, 0.647, 9.855], [9.612, 2.589, 10.319], [0.625, 0.909, 10.397], [9.707, 3.728, 8.265], [8.462, 11.971, 3.666], [12.353, 8.116, 4.169], [8.506, 9.662, 3.37], [9.431, 0.772, 1.989], [10.691, 7.485, 5.583], [0.897, 3.1, 11.021], [9.845, 2.305, 6.429], [0.167, 3.936, 4.162], [10.579, 7.807, 12.227], [1.008, 6.074, 4.231], [0.076, 12.287, 5.522], [9.493, 9.4, 5.429], [10.112, 4.046, 12.102], [3.988, 4.165, 5.514], [11.639, 7.388, 7.764], [6.227, 3.04, 8.926], [11.262, 5.384, 8.814], [8.334, 6.466, 2.44], [12.4, 9.492, 2.254], [7.059, 0.968, 8.245], [7.574, 4.996, 5.689], [11.652, 0.905, 1.316], [7.925, 10.123, 10.482], [2.634, 7.871, 6.846], [2.34, 5.74, 6.02], [2.155, 12.254, 4.483], [7.627, 4.724, 8.06], [8.876, 2.899, 2.793], [8.921, 8.439, 1.365], [5.071, 7.556, 4.401], [1.39, 7.943, 8.766], [2.911, 10.688, 2.977], [9.335, 5.959, 4.529], [7.377, 9.83, 0.295], [3.93, 12.196, 5.961], [9.743, 11.425, 11.121], [1.396, 10.28, 8.838], [0.847, 4.272, 9.032], [4.79, 8.542, 6.463]]}}, "structure_relaxed_by_dft": {"cubic_cell_side_angstrom": 12.417, "positions_angstrom": {"H": [[8.485, 1.104, 8.429], [5.279, 1.417, 4.164], [2.667, 9.292, 3.37], [2.079, 5.776, 11.198], [9.647, 0.862, 6.795], [8.369, 11.21, 7.786], [3.315, 4.546, 0.071], [4.769, 3.206, 8.48], [2.369, 3.257, 11.287], [3.717, 7.665, 3.805], [2.057, 10.229, 5.308], [10.896, 5.333, 2.156], [6.779, 0.675, 6.801], [10.509, 10.469, 5.464], [0.184, 1.7, 7.5], [11.583, 11.649, 4.382], [5.749, 7.506, 1.707], [3.102, 2.07, 0.108], [10.942, 1.66, 3.902], [4.18, 5.502, 8.094], [4.437, 1.128, 6.292], [6.652, 10.97, 6.538], [2.304, 10.85, 1.611], [8.213, 2.118, 10.599], [3.596, 1.542, 9.944], [2.046, 2.667, 6.348], [11.05, 9.879, 1.706], [7.137, 6.122, 10.804], [4.283, 2.866, 11.207], [4.496, 3.55, 6.77], [2.022, 5.183, 8.994], [6.903, 1.954, 5.221], [0.462, 10.749, 2.839], [8.879, 12.261, 5.094], [1.276, 5.091, 6.86], [0.328, 5.651, 11.925], [10.643, 0.323, 8.395], [6.318, 7.398, 11.775], [2.444, 7.805, 2.328], [5.33, 5.407, 10.194], [5.7, 5.621, 12.36], [6.905, 6.576, 2.806], [12.397, 0.796, 2.61], [6.442, 1.452, 2.185]], "Si": [[1.094, 9.204, 5.805], [3.5, 10.46, 11.232], [6.323, 0.385, 3.235], [5.176, 4.221, 2.48], [7.687, 8.415, 9.02], [1.301, 3.358, 2.207], [5.527, 10.59, 5.638], [5.458, 8.249, 8.63], [8.163, 6.284, 9.743], [11.147, 9.637, 10.866], [10.567, 4.415, 3.309], [12.084, 3.086, 0.538], [1.286, 8.702, 0.379], [11.691, 2.027, 5.151], [5.679, 8.231, 0.416], [6.254, 4.332, 0.426], [3.48, 8.398, 12.175], [6.441, 11.799, 9.754], [2.541, 0.912, 9.105], [2.658, 6.953, 10.527], [0.141, 6.701, 0.544], [10.215, 5.969, 10.812], [6.248, 9.467, 3.663], [10.724, 9.387, 8.525], [4.208, 2.601, 3.773], [5.098, 11.046, 2.421], [1.829, 6.465, 2.145], [12.225, 10.619, 7.187], [8.051, 2.867, 5.001], [8.688, 9.781, 7.522], [8.391, 4.476, 1.185], [3.102, 4.713, 1.531], [1.001, 10.35, 11.153], [6.322, 0.575, 11.725], [5.657, 5.417, 4.43], [1.473, 2.425, 7.705], [8.208, 12.103, 0.377], [4.623, 11.804, 0.289], [4.729, 10.372, 9.313], [5.77, 2.779, 11.219], [4.482, 6.268, 9.336], [2.436, 1.484, 2.9], [3.201, 11.417, 8.017], [2.853, 0.764, 0.772], [0.852, 12.278, 12.394], [10.797, 0.638, 9.844], [9.603, 2.588, 10.321], [0.622, 0.921, 10.399], [9.685, 3.729, 8.258], [8.492, 11.976, 3.682], [12.351, 8.092, 4.138], [8.542, 9.667, 3.366], [9.456, 0.783, 2.001], [10.706, 7.47, 5.585], [0.917, 3.111, 11.006], [9.819, 2.292, 6.428], [0.182, 3.895, 4.132], [10.624, 7.803, 12.256], [1.014, 6.043, 4.208], [12.413, 12.261, 5.469], [9.494, 9.378, 5.439], [10.122, 4.047, 12.105], [4.013, 4.184, 5.521], [11.648, 7.397, 7.779], [6.18, 3.065, 8.922], [11.274, 5.369, 8.797], [8.344, 6.462, 2.458], [12.391, 9.483, 2.232], [7.023, 0.995, 8.224], [7.544, 5.012, 5.7], [11.674, 0.883, 1.305], [7.91, 10.174, 10.483], [2.628, 7.835, 6.85], [2.337, 5.711, 6.008], [2.099, 12.25, 4.477], [7.6, 4.74, 8.061], [8.874, 2.901, 2.796], [8.936, 8.434, 1.382], [5.084, 7.601, 4.394], [1.405, 7.946, 8.777], [2.886, 10.702, 2.969], [9.346, 5.934, 4.552], [7.375, 9.834, 0.299], [3.875, 12.198, 5.967], [9.746, 11.425, 11.139], [1.37, 10.295, 8.809], [0.865, 4.255, 9.01], [4.779, 8.543, 6.475]]}}, "run_times": ["melt and quenches on learned NEPs in LAMMPS, and an anneal on PET-MAD-S 1.6, 6 runs (128 to 132 atoms): 4,046 to 6,480 s each on 4 vCPUs (AMD EPYC).", "r²SCAN+rVV10 relaxation in VASP, 6 runs (128 to 132 atoms): 324 to 1,361 s each on 16 vCPUs (AMD EPYC, Intel Xeon).", "r²SCAN response to a field in VASP, 3 runs (128 atoms): 1,218 to 2,939 s each on 16 vCPUs (AMD EPYC, Intel Xeon).", "r²SCAN+rVV10 force constants in VASP, 3 runs (128 atoms): 452 to 627 s each on 16 vCPUs (AMD EPYC, Intel Xeon).", "r²SCAN+rVV10 elastic constants in VASP, 6 runs (128 to 132 atoms): 582 to 954 s each on 16 vCPUs (AMD EPYC, Intel Xeon).", "HSE06 levels in VASP, 4 runs (128 to 132 atoms): 57 to 86 s each on 16 vCPUs (AMD EPYC, Intel Xeon).", "r²SCAN optical spectrum in VASP, 4 runs (128 to 132 atoms): 308 to 382 s each on 16 vCPUs (AMD EPYC, Intel Xeon).", "r²SCAN response to a field in VASP, with no result: 60 s on 16 vCPUs (Intel Xeon)."]}